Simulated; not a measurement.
{"formula": "YBiV2O8", "space_group": "I-4m2", "property": "elastic stiffness", "method": {"name": "r²SCAN, from the stresses under strains of about 1% with the atoms relaxed, at 0 K", "program": "dft", "known_error": "In our tests of r²SCAN on semiconductors and insulators without moments, the bulk modulus was typically 6% from the measured one (167 crystals), and the shear modulus 4%, mostly too high (57)."}, "notes": ["The constants are the independent ones, in Voigt's notation, with x along a and y in the plane of a and b.", "The first three moduli are a polycrystal's, as Hill's means of Reuss's and Voigt's bounds, and they give the sound speeds and the Debye temperature. The hydrostatic bulk modulus is a single crystal's, in the limit of zero pressure. The minimum conductivity is Cahill's estimate of what vibrations alone would carry in the same solid fully disordered, at high temperature, and isn't the crystal's.", "An elastically stable crystal can still have unstable vibrations.", "The values leave out spin–orbit coupling."], "caution": "Some of these results are doubtful; see the notes after them.", "structure": {"cell": {"a": 7.219, "c": 6.362}, "sites": [["Y", "2a", 0, 0, 0], ["Bi", "2c", 0, 0.5, 0.25], ["V", "2b", 0, 0, 0.5], ["V", "2d", 0, 0.5, 0.75], ["O", "8i", 0.1795, 0, 0.6749], ["O", "8i", 0.3148, 0, 0.0816]], "relaxed_in": "r²SCAN", "starting_structure": "a calculated one from the Materials Project"}, "values": {"bulk_modulus_GPa": 131, "shear_modulus_GPa": 44.8, "young_modulus_GPa": 121, "poisson_ratio": 0.35, "elastically_stable": true, "elastic_constants_GPa": {"C11": 229, "C12": 44.9, "C13": 89.8, "C33": 304, "C44": 42.5, "C66": 13.1}, "density_g_per_cm3": 5.29, "hydrostatic_bulk_modulus_GPa": 128, "bulk_modulus_bounds_GPa": [128, 134], "shear_modulus_bounds_GPa": [34.2, 55.4], "universal_anisotropy_index": 3.1, "bulk_over_shear_modulus": 2.93, "young_moduli_along_x_y_z_GPa": [200, 200, 245], "linear_compressibilities_along_x_y_z_per_TPa": [3.2, 3.2, 1.4], "longitudinal_sound_speed_km_per_s": 6.01, "transverse_sound_speed_km_per_s": 2.91, "mean_sound_speed_km_per_s": 3.27, "debye_temperature_K": 406, "minimum_lattice_thermal_conductivity_W_per_m_K": 1.1}, "ground_state": {"method": "r²SCAN", "program": "dft", "energy_above_hull_meV_per_atom": 5, "magnetic_order": "none"}, "notes_on_the_results": {"notes": ["The crystal is so anisotropic that its polycrystal's shear modulus, and what follows from that, is only a rough guide.", "The remaining notes are on the crystal's structure and ground state.", "Without spin–orbit coupling, a wide gap in r²SCAN of an oxide of Bi is typically within about 10% of the measured edge of absorption."]}, "run_times": {"this_property": ["r²SCAN relaxation in a fixed cell for the elastic constants, 4 runs (12 atoms, 5×5×5 k-mesh): from 12 s (4 steps) to 20 s (6 steps) on 16 vCPUs (AMD EPYC), summing to 63 s."]}}